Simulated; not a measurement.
{"formula": "Sc5Ni2Te", "space_group": "I4/mcm", "property": "electric field gradients and quadrupole couplings", "method": {"name": "r²SCAN", "program": "our DFT code", "known_error": "In our tests on 74 crystals, 83 quadrupole couplings of various elements lay typically 10% from the measured ones, and within 25% four times in five, though small ones can be far off."}, "notes": ["The gradients are for atoms at rest. Vzz is the tensor's principal value of largest size. A coupling is the size of eQVzz/h, for the isotope's tabulated quadrupole moment Q (Stone, IAEA, INDC(NDS)-0833, 2021). A site's number counts its element's sites in the structure's order.", "Spin–orbit coupling is left out, which can move the gradients at and beside Te. In our tests it moved some heavy elements' by next to nothing, and Bi's in Bi₂Se₃ by over half.", "The gradient at Ni is less sure than the known error says. In our repeats of gradients over 0.3 × 10²¹ V/m² that passed our other checks, our DFT code's and VASP's sizes differed by over a quarter at 17 of 48 sites of Ni and 12 of 44 of Ir, against 4% of all others."], "caution": "Some of these results are doubtful; see the notes after them.", "values": {"sites": {"Sc1": {"Vzz_1e21_V_per_m2": 4.97, "asymmetry": 0.0, "Vzz_axis": "along c", "isotope": "45Sc", "quadrupole_coupling_size_MHz": 26.4, "highest_NQR_line_MHz": 5.66}, "Sc2": {"Vzz_1e21_V_per_m2": 2.2, "asymmetry": 0.4, "Vzz_axis": "at right angles to c", "isotope": "45Sc", "quadrupole_coupling_size_MHz": 11.7, "highest_NQR_line_MHz": 2.46}, "Ni": {"Vzz_1e21_V_per_m2": 5.68, "asymmetry": 0.24, "isotope": "61Ni", "quadrupole_coupling_size_MHz": 22.3, "highest_NQR_line_MHz": 11.2}, "Te": {"Vzz_1e21_V_per_m2": 8.68, "asymmetry": 0.0}}}, "structure": {"cell": {"a": 6.891, "c": 13.412}, "sites": [["Sc", "4c", 0, 0, 0], ["Sc", "16l", 0.1549, 0.6549, 0.1359], ["Ni", "8h", 0.3646, 0.8646, 0], ["Te", "4a", 0, 0, 0.25]], "relaxed_in": "r²SCAN", "starting_structure": "a calculated one from the Alexandria database"}, "ground_state": {"method": "r²SCAN", "program": "our DFT code", "energy_above_hull_meV_per_atom": 11, "magnetic_order": "none"}, "notes_on_the_results": {"notes": ["At Ni and Te, a coarser mesh of k-points may change the gradient by up to a quarter, or by 0.04 × 10²¹ V/m² where it is small."]}, "run_times": {"this_property": ["Our DFT code, r²SCAN single point with electric field gradients (16 atoms, 600 k-points): 20 s on 16 vCPUs (AMD EPYC).", "Our DFT code, r²SCAN single point with electric field gradients (16 atoms, 288 k-points): 34 s on 4 vCPUs (AMD EPYC).", "Together these used 7.6 vCPU-minutes."]}}